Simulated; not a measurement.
{"formula": "TiPo", "space_group": "P6_3/mmc", "property": "relaxed structure and formation energy", "method": {"name": "r²SCAN", "program": "our DFT code", "known_error": "On compounds other than oxides and halides in our tests, it missed measured formation enthalpies by 0.06 eV per atom and volumes by 1.6% on average."}, "notes": ["DFT took every step of the relaxation. No distortion of lower symmetry was looked for, except any that an order of spins or orbitals brings, so the crystal may be unstable against one.", "The hull is built from a list of measured and predicted phases of these elements, in the same method. Most of those were relaxed by a learned potential and then loosely by DFT, which in a few left the potential's cell as it was.", "In our tests the cohesive energies of 22 transition metals missed by 0.4 eV per atom on average, and a compound carries its elements' errors in proportion.", "Without spin–orbit coupling, which lowers free atoms of Tl, Pb, Bi and Po, the cohesive energy is too high.", "The density takes Po's mass number as 209.", "The states at the Fermi level are averaged over about 0.1 eV.", "A real form can lie above another if it is made at high pressure or temperature. DFT can also misrank two forms, as r²SCAN puts rutile above anatase, and hcp Co above bcc.", "Nearly all the compounds of Po from which the hull is built are copies of like elements' compounds, so a missing competing phase is likelier than usual.", "Polonium has no stable isotope, so this crystal is radioactive.", "A non-collinear magnetic order, of which none was calculated, may be lower.", "r²SCAN can give a metal moments that are too large, or that the real one lacks, and can choose the wrong order."], "caution": "Some of these results are doubtful; see the notes after them.", "structure": {"cell": {"a": 4.161, "c": 6.986}, "sites": [["Ti", "2a", 0, 0, 0], ["Po", "2c", "1/3", "2/3", 0.25]], "relaxed_in": "r²SCAN", "before_relaxation": {"source": "a measured one from the Crystallography Open Database", "space_group": "P6_3/mmc", "cell": {"a": 3.992, "c": 6.569}, "sites": [["Ti", "2a", 0, 0, 0], ["Po", "2c", "1/3", "2/3", 0.25]]}}, "values": {"formation_energy_eV_per_atom": -0.389, "energy_above_hull_meV_per_atom": 142, "cohesive_energy_eV_per_atom": 3.81, "band_gap_eV": 0.0, "states_at_fermi_level_per_eV_per_atom": 0.69, "unenhanced_sommerfeld_coefficient_mJ_per_K2_per_mol_of_atoms": 1.64, "density_g_per_cm3": 8.14, "volume_Å3_per_atom": 26.19, "magnetic_order": "antiferromagnetic", "kind_of_order_is_decided_in_this_method": true, "net_moment_μB_per_formula_unit": 0.0, "formation_energy_with_spin_orbit_eV_per_atom": -0.273, "band_gap_with_spin_orbit_eV": 0.0, "states_at_fermi_level_with_spin_orbit_per_eV_per_atom": 0.49, "dimensions_of_bonding": 3, "is_polar": false, "nearest_neighbours_Å": {"Ti–Po": 2.97}, "neighbours": {"Ti": "6 Po at 2.97 Å and 2 Ti at 3.49 Å", "Po": "6 Ti at 2.97 Å [trigonal prism]"}, "lowest_mixture_of_other_formulas": [{"formula": "Ti5Po4", "space_group": "I4/m", "share_of_atoms": 0.75, "formation_energy_eV_per_atom": -0.523, "structure_is_by_analogy": true}, {"formula": "TiPo2", "space_group": "P-3m1", "share_of_atoms": 0.25, "formation_energy_eV_per_atom": -0.554, "structure_is_by_analogy": true}], "energy_above_that_mixture_meV_per_atom": 142}, "measured": ["Measured at an unlisted temperature: a = 3.992 Å and c = 6.569 Å (Radiokhimiya 20, 684, 1978; COD 1530614). The relaxed volume is 15.5% larger.", "Measured: volume 22.66 Å³/atom (diffraction)."], "notes_on_the_results": {"notes": ["One compound that might be among its lowest competing phases, Ti₁₃Po₂₄ (structure by analogy, space group P-1, with 37 atoms in its primitive cell), went uncalculated, so the energy above the hull may be too low.", "The values with spin–orbit coupling rest on a further run, with no atom moved and the spins started along c. All the others leave it out. In our tests on six compounds, our DFT code and VASP differed by 0.01 eV per atom on average in the coupling's effect on the formation energy. The coupling's change in the states at the Fermi level is so large that it may come from a sharp peak in the density of states, and is then unreliable.", "Its volume ends 16% larger and its cell's c ends 6% longer than in the measured structure from which it began, which is beyond the usual error.", "Started from a learned potential's guess instead, DFT relaxes the crystal into another form, which isn't clearly lower.", "The formation energy is relative to ω-Ti (lower in r²SCAN than its usual form) and simple cubic Po.", "Another structure of this formula, one built by analogy with a form of TiTe, in space group P4/nmm, lies 102 meV per atom below the crystal. That structure has a formation energy of −0.491 eV per atom and 25.9 Å³ per atom, and is listed with 4 atoms in its primitive cell. On its own mesh of k-points, that structure's gap is zero in r²SCAN (a full calculation may find another magnetic order, and a gap that differs by about 1 eV).", "The relaxed crystal is itself among the listed phases, and the Materials Project or the COD lists a sample in its space group.", "In its magnetic order, a distortion strains the crystal by up to 1.8% and shifts atoms by up to 0.02 Å, which is averaged out in the structure that is given."]}, "run_times": {"relaxation_and_ground_state": ["Our DFT code, r²SCAN single point, 29 runs: from 4 s (4 atoms, 405 k-points, light settings) to 3.0 min (8 atoms, 192 k-points, spin-polarised, light settings) on 4 vCPUs (AMD EPYC), summing to 16 min.", "Our DFT code, r²SCAN single point, 3 runs (spin-polarised): from 20 s (8 atoms, 450 k-points) to 38 s (16 atoms, 180 k-points, light settings) on 16 vCPUs (AMD EPYC), summing to 79 s.", "Our DFT code, r²SCAN relaxation, 4 runs (4 atoms, spin-polarised): from 43 s (486 k-points, 3 steps) to 2.8 min (567 k-points, 16 steps) on 4 vCPUs (AMD EPYC), summing to 5.6 min.", "Our DFT code, r²SCAN relaxation, 5 runs (spin-polarised): from 20 s (8 atoms, 200 k-points, 2 steps) to 11 min (8 atoms, 200 k-points, 19 steps) on 16 vCPUs (AMD EPYC), summing to 16 min.", "Our DFT code, r²SCAN relaxation, with its SCF unconverged (8 atoms, 200 k-points, spin-polarised): 53 s on 16 vCPUs (AMD EPYC).", "Our DFT code, r²SCAN single point with band energies (8 atoms, 450 k-points, bands at 204 k-points, spin-polarised): 33 s on 16 vCPUs (AMD EPYC).", "Our DFT code, r²SCAN single point with density of states (8 atoms, 108 k-points, 864-point k-mesh for the density of states, spin-polarised): 16 s on 16 vCPUs (AMD EPYC).", "Our DFT code, r²SCAN+SOC single point with density of states (8 atoms, 108 k-points, 864-point k-mesh for the density of states): 2.9 min on 16 vCPUs (AMD EPYC).", "Together these used 7.2 vCPU-hours."]}}